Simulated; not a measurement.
{"formula": "Bi2AsS2", "space_group": "C2/m", "property": "band gap", "method": {"name": "HSE06, without phonons or spin–orbit coupling, but for the values that name the coupling", "program": "dft", "known_error": "In our tests on 56 compounds of Tl, Pb or Bi, HSE06 without spin–orbit coupling missed the measured gap by 0.5 eV on average, and was usually too wide."}, "notes": ["The change that spin–orbit coupling makes to the gap is from HSE06 made self-consistent with it.", "The gap with the coupling is the one to compare with measurement.", "In our tests on 16 gaps under 4 eV, HSE06 with the coupling was 0.2 eV narrower than measured on average, and it can be 1 eV narrower in an ionic crystal.", "Coordinates of k are in the reciprocal axes of the conventional cell."], "caution": "Some of these results are doubtful; see the notes after them.", "values": {"band_gap_eV": 0.68, "gap_type": "direct", "valence_top_at": "zone-boundary point k = (1, 0, 0)", "conduction_bottom_at": "zone-boundary point k = (1, 0, 0)", "least_direct_gap_eV": 0.68, "band_gap_with_spin_orbit_eV": 0.12, "least_direct_gap_with_spin_orbit_eV": 0.12}, "structure": {"cell": {"a": 10.841, "b": 4.057, "c": 12.698, "beta": 112.95}, "sites": [["Bi", "4i", 0.087, 0, 0.3975], ["Bi", "4i", 0.2736, 0, 0.8331], ["As", "4i", 0.1152, 0, 0.0088], ["S", "4i", 0.3317, 0, 0.4211], ["S", "4i", 0.4736, 0, 0.7634]], "relaxed_in": "r²SCAN+rVV10", "starting_structure": "a calculated one, made by putting other elements into a structure from the Materials Project or the Crystallography Open Database and relaxing it with the learned potential PET-OMat"}, "ground_state": {"method": "r²SCAN+rVV10", "program": "dft", "energy_above_hull_meV_per_atom": 15, "band_gap_eV": 0.45, "band_gap_with_spin_orbit_eV": 0.0, "magnetic_order": "none"}, "notes_on_the_results": {"notes": ["In so narrow a gap the coupling may have inverted the bands, which this calculation doesn't check."]}, "run_times": {"this_property": ["HSE06 single point with band energies, 3 runs (10 atoms): from 76 s (25 k-points, bands at 6 k-points) to 3.0 min (100 k-points, bands at 5 k-points) on 16 vCPUs (AMD EPYC), summing to 5.9 min.", "HSE06+SOC single point with band energies, 5 runs (10 atoms, 36 k-points): from 17 min (bands at 2 k-points) to 74 min (bands at 11 k-points) on 16 vCPUs (AMD EPYC), summing to 4.6 h.", "Together these used 74 vCPU-hours."]}}